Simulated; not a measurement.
{"series": "A molecule breaks one of a surface atom's bonds (the proton's relay: none; the surface: Si(100)-(2×1), with one H on each dimer atom; the site: 1; the bond: to *SiH (a dimer bond); the atom's end groups: H; the atom's bonds to the solid: 3; the strain, in %: 2)", "what_changes": "the etchant", "about": "These values are gathered from the members' own records, and the series may have further members that aren't given here. A pair of members is compared in the methods that have both. The methods disagree on it if two put it in opposite orders, each by more than any stated margin, and it's otherwise too close to tell if one is within that margin. Signs are counted likewise. A percentage is null where the mean size is within the margin. Agreement between methods doesn't show that they're right.", "quantities": [{"quantity": "the reaction energy, in eV", "methods_and_checks": [{"for": ["F₂", "H₂O₂"], "about": "Plane-wave PAW DFT on slabs in VASP 6.6.1, with no zero-point terms. A learned potential proposed the structures, r²SCAN+rVV10 converged them, and any other method is a single point on those. Where 17 saddles from the same search were set against experiments, mostly for small molecules on silicon and metals, r²SCAN+rVV10's energy from the gas was off by 0.38 eV on average (70% of their mean size), and too low in 16. Against seven measured activation energies of eliminations from silanes, halodisilanes and germanes in the gas, r²SCAN+rVV10 with zero-point terms was off by 0.18 eV on average (8%), and missed our mark on the changes between like reactions (0.28 eV off, or about 100% of their mean size). On those molecules ωB97M-V (7%) and CCSD(T) (5%) met our marks. The highest step of one atom's removal didn't predict the measured activation energies of eight whole etches of Si and SiO₂, and missed our mark. Three of those, all by halogens or their atoms, had a stage for which no path to a stable product was found, and the other five were off by 0.8 eV on average (about 80%). These checks, and any counts of repeated searches, are from calculations in our DFT code, another code. The quickest 26 of 28 steps that were searched afresh in both codes had the same sort of outcome, though in one a search found only a part of the path. Their r²SCAN+rVV10 barriers and other energies differed by a mean 0.018 eV (under 2%), and by at most 0.05 eV but for two reaction energies (0.13 and 0.28 eV), whose searches probably found different products. The other 2 weren't compared. RPBE has no dispersion term, so can put a state that dispersion binds, as it does a large adsorbed molecule, far too high. The methods' agreement is therefore also counted without it."}, {"for": ["HCl"], "about": "Plane-wave PAW DFT on slabs in VASP 6.6.1, with no zero-point terms. A learned potential proposed the structures, r²SCAN+rVV10 converged them, and any other method is a single point on those. Where 17 saddles from the same search were set against experiments, mostly for small molecules on silicon and metals, r²SCAN+rVV10's energy from the gas was off by 0.38 eV on average (70% of their mean size), and too low in 16. Against seven measured activation energies of eliminations from silanes, halodisilanes and germanes in the gas, r²SCAN+rVV10 with zero-point terms was off by 0.18 eV on average (8%), and missed our mark on the changes between like reactions (0.28 eV off, or about 100% of their mean size). On those molecules ωB97M-V (7%) and CCSD(T) (5%) met our marks. The highest step of one atom's removal didn't predict the measured activation energies of eight whole etches of Si and SiO₂, and missed our mark. Three of those, all by halogens or their atoms, had a stage for which no path to a stable product was found, and the other five were off by 0.8 eV on average (about 80%). These checks, and any counts of repeated searches, are from calculations in our DFT code, another code. The quickest 26 of 28 steps that were searched afresh in both codes had the same sort of outcome, though in one a search found only a part of the path. Their r²SCAN+rVV10 barriers and other energies differed by a mean 0.018 eV (under 2%), and by at most 0.05 eV but for two reaction energies (0.13 and 0.28 eV), whose searches probably found different products. The other 2 weren't compared. RPBE has no dispersion term, so can put a state that dispersion binds, as it does a large adsorbed molecule, far too high. The methods' agreement is therefore also counted without it. A value “on a cluster” is a hybrid's on the slab, corrected to the named method on a cluster that is cut from it, and so isn't independent of that hybrid's."}], "members": [{"member": "F₂", "note": "Its own record lists a doubt. A search for the etchant's first reaction there has a record of its own. It's to the lowest product found. The first search's product gives -7.92 eV in r²SCAN+rVV10.", "r²SCAN+rVV10": -8.01, "HSE06-D3(BJ)": -7.82, "rev-vdW-DF2": -7.61, "RPBE": -7.07}, {"member": "HCl", "note": "Its own record lists a doubt.", "r²SCAN+rVV10": -1.0, "CCSD(T) on a cluster": -0.99, "HSE06-D3(BJ)": -0.97, "rev-vdW-DF2": -0.94, "RPBE": -0.49, "ωB97M-V on a cluster": -1.06}, {"member": "H₂O₂", "note": "Its own record lists a doubt. A search for the etchant's first reaction there has a record of its own.", "r²SCAN+rVV10": -5.34, "HSE06-D3(BJ)": -5.19, "rev-vdW-DF2": -5.02, "RPBE": -4.41}], "agreement": {"margin": 0.03, "all methods but RPBE and CCSD(T) on a cluster and ωB97M-V on a cluster": {"on_each_member's_sign": {"agree": 3, "disagree": 0}, "on_each_pair's_order": {"agree": 3, "disagree": 0}}, "all methods": {"on_each_member's_sign": {"agree": 3, "disagree": 0}, "on_each_pair's_order": {"agree": 3, "disagree": 0}}, "HSE06-D3(BJ) against r²SCAN+rVV10": {"on_each_member's_sign": {"agree": 3, "disagree": 0}, "on_each_pair's_order": {"agree": 3, "disagree": 0}, "mean_difference": 0.123, "mean_absolute_difference_as_percent_of_the_mean_size": 2.6, "mean_absolute_difference_in_changes_between_members_as_percent_of_their_mean_size": 2.3}, "rev-vdW-DF2 against r²SCAN+rVV10": {"on_each_member's_sign": {"agree": 3, "disagree": 0}, "on_each_pair's_order": {"agree": 3, "disagree": 0}, "mean_difference": 0.26, "mean_absolute_difference_as_percent_of_the_mean_size": 5.4, "mean_absolute_difference_in_changes_between_members_as_percent_of_their_mean_size": 4.9}, "RPBE against r²SCAN+rVV10": {"on_each_member's_sign": {"agree": 3, "disagree": 0}, "on_each_pair's_order": {"agree": 3, "disagree": 0}, "mean_difference": 0.793, "mean_absolute_difference_as_percent_of_the_mean_size": 16.6, "mean_absolute_difference_in_changes_between_members_as_percent_of_their_mean_size": 6.1}}}]}